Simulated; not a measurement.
{"material": "amorphous Al₅₇Si₃₆Mg₇ oxide", "nominal_atomic_percent": {"Al": 21.55, "Mg": 2.65, "O": 62.19, "Si": 13.61}, "how_its_cells_were_made": "The learned potential PET-MAD-S 1.6 cooled 6 melts of about 102 atoms (starting temperature 3700 to 4300 K) at 81 to 94 K/ps, with its pressure corrected to DFT's, to 45% of their starting temperature, and then to 300 K in a few ps. VASP, in r²SCAN+rVV10 without spin, then relaxed each glass's atoms and volume at 0 K. Springs kept the hot anions from pairing. So fast a quench leaves more disorder than a real glass has, and the composition may really crystallise or unmix.", "cell": "Number 2 of 6. One cell's values scatter about the glass's.", "atoms_in_the_cell": {"Al": 22, "Mg": 2, "O": 63, "Si": 14}, "structure": {"method": "A learned potential's quench, last relaxed in r²SCAN+rVV10 by our DFT code.", "cubic_cell_side_angstrom": 10.827, "positions_angstrom": {"Al": [[5.42, 4.08, 3.12], [2.91, 2.84, 8.86], [7.76, 9.27, 1.28], [2.07, 4.41, 10.72], [10.75, 2.32, 9.12], [10.28, 8.08, 8.86], [8.83, 0.04, 8.54], [1.81, 8.22, 6.66], [7.28, 8.54, 7.69], [5.3, 4.35, 10.67], [8.54, 5.59, 6.93], [7.97, 3.7, 4.45], [5.42, 0.41, 6.77], [8.0, 10.5, 5.59], [3.41, 5.29, 4.22], [10.82, 6.44, 4.96], [6.18, 1.49, 9.46], [2.49, 8.04, 3.59], [1.82, 10.11, 1.94], [9.47, 5.67, 2.83], [4.17, 8.69, 8.15], [6.21, 6.21, 5.57]], "Mg": [[1.21, 6.43, 1.84], [6.08, 3.76, 7.31]], "O": [[5.56, 5.91, 9.91], [8.9, 9.09, 8.26], [0.75, 0.17, 0.94], [5.3, 1.22, 2.51], [9.01, 10.17, 0.55], [8.81, 9.04, 5.29], [1.3, 3.33, 9.58], [1.49, 2.33, 3.65], [4.12, 8.69, 3.23], [5.19, 5.4, 4.27], [3.62, 10.26, 1.31], [5.14, 5.53, 6.89], [9.71, 6.48, 1.27], [4.92, 1.2, 10.61], [0.15, 8.96, 10.16], [7.4, 6.96, 7.03], [7.43, 0.49, 4.17], [9.31, 2.96, 9.85], [5.54, 4.25, 1.48], [0.98, 7.44, 8.14], [1.28, 7.75, 5.05], [0.0, 0.85, 5.16], [2.37, 1.22, 8.55], [2.85, 5.72, 8.41], [10.76, 2.38, 7.39], [6.54, 3.23, 9.85], [9.09, 2.79, 5.33], [3.52, 7.91, 6.75], [6.68, 9.96, 6.75], [3.01, 1.89, 1.52], [6.39, 2.89, 4.05], [1.69, 6.16, 10.6], [2.47, 1.08, 5.89], [2.77, 6.39, 3.12], [9.17, 6.78, 4.21], [10.31, 0.56, 9.44], [1.93, 10.56, 3.64], [5.83, 1.8, 7.74], [1.49, 9.85, 7.18], [3.62, 3.7, 3.38], [4.82, 7.83, 0.69], [5.84, 8.36, 8.92], [1.71, 4.13, 1.57], [8.31, 4.44, 2.96], [1.52, 8.41, 2.16], [4.05, 10.41, 7.56], [7.4, 4.82, 5.7], [8.28, 8.58, 2.72], [9.41, 6.69, 9.42], [6.66, 7.58, 4.59], [0.28, 5.56, 3.45], [7.43, 7.64, 0.14], [3.67, 3.78, 10.22], [7.93, 4.41, 8.12], [2.69, 5.25, 5.78], [8.88, 0.66, 6.83], [3.15, 8.18, 9.45], [6.13, 9.78, 1.55], [5.07, 0.87, 5.15], [7.39, 0.33, 9.37], [7.99, 5.05, 10.78], [3.78, 3.54, 7.52], [10.16, 5.9, 6.48]], "Si": [[5.84, 7.4, 10.34], [1.51, 0.97, 4.57], [3.58, 5.11, 7.1], [8.14, 8.05, 4.2], [10.49, 10.35, 10.79], [2.49, 0.26, 7.29], [4.32, 0.97, 1.24], [2.41, 3.01, 2.52], [8.06, 3.91, 9.65], [6.04, 1.26, 3.95], [9.96, 1.77, 6.16], [8.72, 6.48, 0.01], [4.73, 9.03, 1.81], [2.16, 6.94, 9.23]]}}, "density": {"method": "The volume that VASP's r²SCAN+rVV10 gave after the learned potential's quench.", "known_error": "It was 4% from the measured density (root mean square) in 45 oxide glasses and dense films.", "g_per_cm3": 2.67}, "thermal_conductivity": {"method": "Calculated by the harmonic theory of Allen and Feldman, in r²SCAN+rVV10 without spin, by our plane-wave PAW DFT code. That relaxed the cell's atoms again at its volume, to 0.003 eV/Å, and found its force constants by perturbation theory, at 500 eV and Γ. They were interpolated to 4×4×4 wavevectors, with the long-ranged forces of the Born charges. A mode's diffusivity sums its couplings to the others by the heat flux, and we gave that sum's delta function a Gaussian's standard deviation of 1.5 meV, which is four spacings of the lower half of the modes. The modes have Bose–Einstein statistics, and the structure is frozen at every temperature. Anharmonicity, the long free paths of sound waves, any electrons' heat and a film's interfaces are left out.", "known_error": "It usually reads low, and it failed its check on films. For about 55 bulk oxide glasses at room temperature, it gave a median 0.8 of the measured value, and 0.65 to 1.1 for eight in ten. About a quarter of those were measured as diffusivities, which we multiplied by our own heat capacities. For 19 oxide and nitride films the median was 0.8 too, but that range was 0.5 to 1.6, and it predicted the changes between one laboratory's films no better than assuming none. In–Zn and In–Ga–Zn oxides read 0.45 to 0.75, and no oxide of Hf or Zr could be checked. Other temperatures are nearly unchecked, and the cold values can be much lower still, as Si₃N₄'s was at 100 K.", "at_300_k_w_per_m_k": 1.09, "along_x_y_and_z_at_300_k_w_per_m_k": [1.01, 1.11, 1.16], "by_temperature_w_per_m_k": {"100 K": 0.49, "150 K": 0.719, "200 K": 0.883, "250 K": 1.0, "300 K": 1.09, "400 K": 1.21, "500 K": 1.28, "600 K": 1.33}}, "dielectric_response": {"method": "Perturbation theory in r²SCAN+rVV10 by our DFT code, on a shifted 2×2×2 mesh, with the ions' part from the harmonic modes at Γ. One soft mode can dominate that part in a cell.", "known_error": "These weren't themselves checked against measurements. In 356 oxide cells both constants were a median 2% above those of a method in VASP, whose static constant erred by about 25% against measured oxides. That one was 1.6 to 1.8 times too high for five of nine films with much La or Zr, and only 0.4 to 0.6 of the four highest measured constants, those of Nb₂O₅, SrTa₂O₆, LaLuO₃ and a bismuth borate.", "electronic_dielectric_constant": 2.49, "static_dielectric_constant": 5.92, "mean_born_charges_e": {"Al": 2.66, "Mg": 2.11, "O": -1.7, "Si": 3.18}}, "run_times": ["r²SCAN+rVV10 relaxation, perturbation theory with a field and Allen–Feldman sums in our DFT code (101 atoms): 396 s on 16 vCPUs (AMD EPYC)."]}